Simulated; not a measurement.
{"material": "amorphous SiO₂/largely crystalline HfO₂ with an oxide layer of 50% Ta and 50% Y", "family": "dipole layers between amorphous silica and largely crystalline hafnia", "design": {"dopant": "Y", "codopant": "Ta", "share": 50}, "added_cations_1e14_per_cm2": {"Ta": 3.63, "Y": 3.63}, "method": "Learned potentials made this structure. NEP89 quenched the two films, and PET-MAD relaxed them, and then, with every mass set to 25 u, melted the middle of the stack at 5000 K, held it at 3200 K for 4.5 ps, cooled it to 1400 K in 9 ps and then to 100 K, and relaxed it. r²SCAN at 500 eV (PAW, Γ point, dipole correction) then relaxed it for up to 12 steps, towards 0.12 eV/Å. Atoms tagged 0 stayed where the potentials put them, and those tagged 2 moved as one body. The undoped stacks' and crystalline oxides' values were calculated beforehand in the DFT code, with the same PAW files. A threshold shift is the vacuum step of a blank, which is the same stack with a layer of HfO₂, less this stack's.", "check_against_measurements": "This method missed its check: for six elements, differences between mean shifts were 0.32 V off, where 0.25 was allowed and predicting no change gives 0.44. That supports a large change's direction, and not its size. The other quantities are unchecked. Measured with Y alone, in other stacks: −0.14 V for 0.1 nm of its oxide, and −0.22 V for 0.7 nm (Zheng et al., IEEE Transactions on Electron Devices, 2022).", "limits": "There is no silicon channel, gate metal or fixed charge, and the layer was put at the interface by hand. The potentials have no explicit long-range electrostatics. PET-MAD's energies favour large dipoles more than r²SCAN's do, so it probably exaggerates differences between layers. The slab's free faces can set its gap. The melt's height is fixed by an assumed volume for each oxide, which the added thickness mostly repeats.", "note": "This is one small glass. Its step scatters from glass to glass by 0.6 to 1.2 V, depending on the layer, so only the mean of many is a prediction. A state's shares are as the DFT code divides it among the atoms, and another division would give other shares.", "zero_of_the_shifts": "The blank only adds HfO₂ to HfO₂, which should shift nothing, yet its vacuum step lies 0.26 ± 0.05 V from that of the stack with no layer, for an unknown cause. So the zero of these shifts is unsure by about that much, and those from the blank were mostly more negative than the measured ones. This layer's mean shift is negative from the blank and positive from the stack with no layer, so the calculation doesn't show which way it moves a threshold.", "threshold_shift_of_all_cells_V": {"mean": -0.255, "standard_error": 0.076, "cells": 125, "mean_from_the_stack_with_no_layer": 0.014}, "r2SCAN": {"vacuum_step_hafnia_less_silica_eV": -1.54, "slab_gap_eV": 4.274, "highest_filled_state_shares": {"O": 0.94, "Si": 0.0, "Hf": 0.02, "Y": 0.02, "Ta": 0.01}, "lowest_empty_state_shares": {"O": 0.36, "Si": 0.0, "Hf": 0.08, "Y": 0.03, "Ta": 0.53}, "threshold_shift_V": -0.14, "largest_force_left_eV_per_angstrom": 0.094, "dopants": {"Ta": {"effective_coordination_number": 4.08, "oxygen_bond_angstrom": 1.864, "share_of_its_oxygens_on_Si": 0.25, "share_of_its_oxygens_on_Hf": 0.31}, "Y": {"effective_coordination_number": 5.24, "oxygen_bond_angstrom": 2.257, "share_of_its_oxygens_on_Si": 0.11, "share_of_its_oxygens_on_Hf": 0.56}}, "Si_O_Si_bridges": 45, "oxygens_on_one_Si": 6, "O_O_bonds": 0}, "structure_from_the_learned_potentials": {"cell_angstrom": [10.5, 10.5, 30.0], "elements": "O O Si O O Si O Si Si O O O Si O O O O O O O O O O Si O O O O O Si Si O Si Si O O O O Si O O O O Si Si O Si Si Si O O Si Si O Si O O O Si O O O Si O Si O O Si O O O Si O O Hf O O O Hf O Hf O O O O O O Hf O O Hf O O O O O Hf O Hf O Hf O Hf O Hf Hf O Hf Hf Hf O Hf O O Hf O O Hf O Hf O Hf O O O O O O O O Hf Hf O Hf O O O O Hf O Hf O O O Y Ta O Y O O O O Y O O O O Ta Ta O O Y O O O O O Ta", "tags": "101110010000011110111100011001100101111000100010100000101101001000011010121221211211122112111121122211222212222121212122112212211112111222211212111111111111111111111111", "positions_angstrom": [[7.121, 6.442, 11.083], [4.267, 9.809, 8.968], [1.371, 1.358, 11.655], [9.77, 3.544, 13.604], [0.03, 1.886, 10.946], [1.011, 0.326, 6.921], [6.202, 9.382, 7.048], [9.019, 2.415, 10.844], [4.406, 6.244, 7.389], [1.91, 1.123, 5.819], [3.037, 5.492, 7.78], [6.726, 3.792, 5.36], [10.164, 8.204, 6.808], [1.248, 6.524, 9.933], [8.546, 2.506, 18.977], [1.118, 10.407, 12.405], [7.279, 4.615, 12.963], [7.624, 4.59, 7.778], [2.514, 9.044, 10.696], [6.173, 0.143, 12.711], [1.638, 2.519, 12.794], [2.493, 1.057, 10.476], [8.337, 10.475, 8.038], [10.288, 6.881, 9.349], [7.386, 8.302, 9.087], [2.073, 4.028, 9.566], [7.857, 9.111, 11.574], [5.408, 3.419, 7.642], [9.9, 5.67, 8.344], [2.199, 9.153, 12.302], [7.757, 0.001, 12.412], [10.489, 1.35, 7.626], [3.357, 1.663, 6.346], [1.781, 5.192, 10.653], [8.288, 2.269, 6.706], [0.594, 4.59, 11.562], [2.96, 5.613, 11.701], [9.836, 4.606, 17.205], [7.849, 7.818, 10.582], [9.252, 4.658, 5.856], [2.946, 2.609, 7.627], [0.332, 9.541, 6.195], [8.116, 1.4, 11.713], [2.288, 4.052, 7.955], [7.985, 3.82, 6.388], [8.599, 2.178, 9.342], [7.357, 4.83, 11.35], [4.647, 9.438, 7.427], [2.771, 10.195, 9.554], [0.233, 6.815, 6.173], [1.908, 10.267, 8.145], [6.268, 4.406, 8.631], [8.918, 1.454, 7.944], [4.84, 5.424, 6.024], [0.745, 3.908, 13.016], [10.433, 8.205, 8.422], [1.798, 7.687, 12.868], [6.378, 4.098, 10.225], [7.622, 9.087, 7.701], [9.371, 7.276, 10.58], [4.16, 0.255, 6.574], [5.475, 5.844, 8.598], [8.373, 4.28, 14.166], [4.175, 7.852, 7.18], [10.364, 5.351, 6.811], [8.543, 8.26, 6.648], [1.026, 4.237, 6.954], [2.552, 6.229, 13.182], [3.702, 6.381, 14.249], [4.233, 2.712, 5.43], [8.728, 3.99, 11.056], [5.255, 3.833, 6.045], [2.288, 3.757, 16.37], [6.673, 0.752, 24.58], [7.041, 2.533, 20.522], [6.676, 4.251, 24.59], [1.421, 0.75, 24.58], [5.643, 0.687, 17.421], [2.717, 9.492, 24.211], [8.113, 7.759, 20.818], [6.94, 6.009, 20.564], [9.443, 2.5, 22.821], [5.569, 0.691, 20.821], [0.595, 2.232, 18.718], [2.887, 4.147, 20.636], [9.114, 7.752, 24.632], [6.721, 5.998, 22.628], [4.441, 4.284, 19.167], [5.586, 4.268, 20.97], [6.718, 9.502, 22.623], [1.771, 5.926, 20.468], [0.285, 0.731, 20.874], [0.478, 9.449, 18.818], [5.564, 7.755, 21.021], [6.722, 2.508, 22.626], [5.75, 2.645, 18.989], [9.525, 4.352, 19.251], [1.469, 5.996, 22.628], [2.72, 2.496, 24.214], [6.673, 7.753, 24.581], [6.95, 9.434, 20.576], [8.101, 0.735, 20.73], [7.969, 9.498, 24.206], [4.189, 9.494, 22.821], [0.055, 0.75, 23.106], [7.97, 2.498, 24.21], [5.734, 9.175, 18.953], [7.97, 5.999, 24.213], [2.718, 5.994, 24.216], [0.055, 7.749, 23.107], [3.863, 7.746, 24.638], [4.466, 0.717, 19.078], [3.868, 4.244, 24.64], [0.301, 1.886, 15.797], [5.304, 7.746, 23.11], [0.308, 7.859, 20.97], [4.192, 5.996, 22.827], [9.497, 0.71, 19.256], [1.421, 7.746, 24.583], [0.058, 4.249, 23.111], [0.342, 4.149, 20.845], [1.749, 9.506, 20.501], [9.114, 0.746, 24.632], [9.441, 9.5, 22.815], [5.6, 6.053, 19.072], [3.862, 0.741, 24.634], [1.472, 2.506, 22.627], [3.164, 2.399, 18.711], [0.362, 6.111, 19.075], [2.862, 0.768, 20.72], [4.274, 7.647, 19.154], [5.309, 4.248, 23.114], [2.82, 7.703, 20.618], [1.802, 2.437, 20.487], [3.07, 5.862, 18.828], [4.194, 2.498, 22.827], [1.468, 9.497, 22.624], [9.117, 4.247, 24.634], [5.303, 0.746, 23.108], [8.106, 4.244, 20.778], [9.525, 7.72, 19.33], [1.425, 4.248, 24.589], [8.641, 0.383, 16.81], [9.442, 5.999, 22.824], [3.297, 5.769, 16.281], [1.751, 2.21, 17.085], [9.086, 7.601, 17.152], [1.982, 9.011, 17.017], [4.803, 4.343, 17.128], [1.5, 5.095, 13.856], [4.897, 1.618, 14.859], [7.663, 3.376, 15.268], [6.897, 9.469, 17.119], [3.168, 9.565, 18.94], [8.357, 6.002, 19.081], [2.619, 0.623, 16.684], [8.636, 10.5, 13.794], [9.958, 6.196, 16.3], [4.957, 10.471, 14.1], [8.356, 9.484, 18.984], [1.218, 6.838, 16.261], [6.005, 2.687, 16.49], [5.824, 9.331, 15.218], [0.369, 9.567, 15.534], [3.433, 9.705, 13.24], [8.978, 5.725, 14.734], [3.82, 7.774, 17.167], [9.734, 0.427, 15.322]]}, "structure_after_r2SCAN": {"cell_angstrom": [10.5, 10.5, 30.0], "elements": "O O Si O O Si O Si Si O O O Si O O O O O O O O O O Si O O O O O Si Si O Si Si O O O O Si O O O O Si Si O Si Si Si O O Si Si O Si O O O Si O O O Si O Si O O Si O O O Si O O Hf O O O Hf O Hf O O O O O O Hf O O Hf O O O O O Hf O Hf O Hf O Hf O Hf Hf O Hf Hf Hf O Hf O O Hf O O Hf O Hf O Hf O O O O O O O O Hf Hf O Hf O O O O Hf O Hf O O O Y Ta O Y O O O O Y O O O O Ta Ta O O Y O O O O O Ta", "tags": "101110010000011110111100011001100101111000100010100000101101001000011010121221211211122112111121122211222212222121212122112212211112111222211212111111111111111111111111", "positions_angstrom": [[7.117, 6.373, 11.075], [4.267, 9.809, 8.968], [1.312, 1.249, 11.662], [9.686, 3.404, 13.56], [-0.012, 1.808, 10.95], [1.011, 0.326, 6.921], [6.202, 9.382, 7.048], [8.987, 2.365, 10.854], [4.406, 6.244, 7.389], [1.91, 1.123, 5.819], [3.037, 5.492, 7.78], [6.726, 3.792, 5.36], [10.164, 8.204, 6.808], [1.219, 6.476, 9.962], [8.111, 2.077, 18.861], [1.014, 10.276, 12.35], [7.184, 4.478, 12.945], [7.624, 4.59, 7.778], [2.432, 8.95, 10.614], [6.005, 0.133, 12.562], [1.58, 2.399, 12.808], [2.469, 0.978, 10.512], [8.337, 10.475, 8.038], [10.288, 6.881, 9.349], [7.386, 8.302, 9.087], [2.051, 3.992, 9.555], [7.74, 9.045, 11.545], [5.408, 3.419, 7.642], [9.9, 5.67, 8.344], [2.078, 9.016, 12.214], [7.598, -0.052, 12.335], [10.489, 1.35, 7.626], [3.357, 1.663, 6.346], [1.734, 5.124, 10.66], [8.288, 2.269, 6.706], [0.559, 4.494, 11.565], [2.921, 5.515, 11.704], [9.485, 4.07, 17.152], [7.815, 7.761, 10.565], [9.252, 4.658, 5.856], [2.946, 2.609, 7.627], [0.332, 9.541, 6.195], [8.059, 1.337, 11.683], [2.288, 4.052, 7.955], [7.985, 3.82, 6.388], [8.599, 2.178, 9.342], [7.317, 4.758, 11.35], [4.647, 9.438, 7.427], [2.757, 10.153, 9.548], [0.233, 6.815, 6.173], [1.908, 10.267, 8.145], [6.268, 4.406, 8.631], [8.918, 1.454, 7.944], [4.84, 5.424, 6.024], [0.676, 3.782, 13.012], [10.433, 8.205, 8.422], [1.667, 7.556, 12.79], [6.348, 4.049, 10.212], [7.622, 9.087, 7.701], [9.351, 7.267, 10.568], [4.16, 0.255, 6.574], [5.475, 5.844, 8.598], [8.239, 4.023, 14.147], [4.175, 7.852, 7.18], [10.364, 5.351, 6.811], [8.543, 8.26, 6.648], [1.026, 4.237, 6.954], [2.466, 6.135, 13.161], [3.576, 6.315, 14.261], [4.233, 2.712, 5.43], [8.7, 3.944, 11.065], [5.255, 3.833, 6.045], [1.927, 3.414, 16.318], [6.226, 0.312, 24.47], [6.623, 2.091, 20.428], [6.229, 3.812, 24.48], [0.974, 0.31, 24.47], [5.328, 0.282, 17.327], [2.27, 9.052, 24.101], [7.678, 7.32, 20.73], [6.529, 5.566, 20.465], [8.996, 2.06, 22.71], [5.146, 0.256, 20.704], [0.21, 1.805, 18.625], [2.453, 3.743, 20.531], [8.667, 7.312, 24.522], [6.274, 5.558, 22.518], [4.031, 3.862, 19.064], [5.15, 3.832, 20.864], [6.27, 9.062, 22.512], [1.334, 5.516, 20.326], [-0.135, 0.308, 20.774], [0.084, 9.032, 18.734], [5.129, 7.33, 20.908], [6.275, 2.068, 22.516], [5.348, 2.22, 18.891], [9.102, 3.89, 19.157], [1.022, 5.556, 22.518], [2.272, 2.056, 24.104], [6.226, 7.313, 24.471], [6.531, 9.007, 20.476], [7.688, 0.308, 20.623], [7.522, 9.058, 24.096], [3.742, 9.054, 22.71], [-0.392, 0.31, 22.996], [7.523, 2.058, 24.1], [5.341, 8.756, 18.84], [7.523, 5.559, 24.103], [2.271, 5.554, 24.105], [-0.392, 7.309, 22.997], [3.416, 7.306, 24.528], [4.091, 0.294, 18.931], [3.42, 3.804, 24.53], [-0.005, 1.525, 15.726], [4.857, 7.306, 23.0], [-0.104, 7.382, 20.863], [3.745, 5.556, 22.717], [9.086, 0.282, 19.137], [0.974, 7.306, 24.473], [-0.389, 3.809, 23.0], [-0.08, 3.757, 20.726], [1.344, 9.096, 20.398], [8.667, 0.306, 24.521], [8.994, 9.06, 22.705], [5.21, 5.624, 18.969], [3.415, 0.301, 24.523], [1.025, 2.066, 22.517], [2.783, 2.006, 18.638], [-0.038, 5.724, 18.852], [2.447, 0.35, 20.621], [3.882, 7.223, 19.075], [4.862, 3.808, 23.004], [2.388, 7.276, 20.505], [1.393, 2.012, 20.402], [2.678, 5.45, 18.713], [3.747, 2.058, 22.717], [1.021, 9.057, 22.514], [8.67, 3.807, 24.524], [4.856, 0.306, 22.998], [7.678, 3.798, 20.689], [9.103, 7.311, 19.259], [0.978, 3.809, 24.478], [8.341, -0.005, 16.827], [8.995, 5.559, 22.714], [3.022, 5.388, 16.152], [1.424, 1.85, 17.028], [8.743, 7.215, 17.127], [1.675, 8.618, 16.912], [4.491, 3.921, 17.031], [1.462, 4.953, 13.854], [4.713, 1.376, 14.836], [7.481, 3.028, 15.139], [6.555, 9.04, 17.023], [2.784, 9.145, 18.858], [7.964, 5.558, 18.994], [2.303, 0.261, 16.636], [8.39, 10.346, 13.748], [9.72, 5.778, 16.45], [4.845, 10.291, 13.974], [7.95, 9.052, 18.915], [0.951, 6.456, 16.261], [5.837, 2.347, 16.48], [5.762, 9.118, 15.009], [0.058, 9.199, 15.467], [3.326, 9.53, 13.134], [8.795, 5.428, 14.838], [3.523, 7.384, 17.078], [9.427, 0.074, 15.32]]}, "run_times": ["melt and quench of 2 cells with the learned potential PET-MAD, 64 runs (168 atoms): 2,266 to 6,217 s each on 4 vCPUs (AMD EPYC, Intel Xeon).", "r²SCAN relaxation, 128 runs (168 atoms): 132 to 744 s each on 16 vCPUs (AMD EPYC, Intel Xeon).", "HSE06 single point, 4 runs (168 atoms): 416 to 631 s each on 16 vCPUs (AMD EPYC)."]}